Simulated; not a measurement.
{"formula": "LaRu2Si2N", "space_group": "I4/mmm", "property": "orbital make-up of the electronic states", "method": {"name": "r²SCAN, with Löwdin's projections of the states", "program": "our DFT code", "known_error": "In our tests on 61 crystals, our DFT code and VASP agreed within 0.05 eV on a centre and 1 point on a share nine times in ten, but another choice of orbitals often changes a share by 10 to 60% of itself, and typically moves a centre by 0.1 eV, or by 0.3 for an early metal's d and 0.7 for a metal's p."}, "notes": ["Our DFT code projects the states on free atoms' orbitals, made orthogonal by Löwdin's method, and our own script averages over energy, so counts and shares are approximate.", "A shell's centre is the mean energy of the middle 80% of its filled states, over all its element's atoms, and its marks are the means around their 10% and 90% points. Its count includes its share of the bonds, so a formally empty shell has one too.", "What a shell has below the lowest energy that is counted, as in the 2s bands of N, O and F, is left out, so its count can be short.", "Energies are from the Fermi level, and states are counted down to −12 eV. A shell may have gaps between its marks, so its centre is a mean and needn't be a level. Weight in a distant band can pull a mark far out, and the centre too.", "Densities of states are of both spins, and are converged to about 5%, except beside narrow peaks and in dips. Those at the Fermi level are averaged over about 0.1 eV, so beside a steep edge they take in its tail.", "The rest of the states lies in shells that aren't named, such as most elements' outer s, or in no orbital, as between the atoms. Most metals' empty p shells aren't projected on, so their neighbours' counts and shares take in part of that weight.", "The d shell of La is wide enough to take in part of the neighbours' states, so its weight in the filled states and at the Fermi level can be too high.", "The f shell of La is empty in the free atom, so its count is mixed in from other states, and its weight in the filled states and at the Fermi level depends much on the projection."], "values": {"filled_shells": {"La 5d": {"electrons_per_atom": 1.6, "centre_eV": -2.97, "lower_mark_eV": -6.6, "upper_mark_eV": -0.8}, "La 4f": {"electrons_per_atom": 0.2, "centre_eV": -2.16, "lower_mark_eV": -5.2, "upper_mark_eV": -0.6}, "Ru 4d": {"electrons_per_atom": 7.6, "centre_eV": -2.35, "lower_mark_eV": -5.0, "upper_mark_eV": -0.7}, "Si 3p": {"electrons_per_atom": 2.3, "centre_eV": -4.0, "lower_mark_eV": -6.3, "upper_mark_eV": -1.2}, "N 2p": {"electrons_per_atom": 4.4, "centre_eV": -4.83, "lower_mark_eV": -9.5, "upper_mark_eV": -1.7}}, "states_at_the_fermi_level_per_eV_per_atom": 0.22, "mean_states_per_eV_per_atom_in_ranges_from_the_fermi_level": {"−1.5 to 0 eV": 0.7, "−0.3 to 0 eV": 0.27, "0 to 0.3 eV": 0.24, "0 to 1.5 eV": 0.42}, "shares_at_the_fermi_level_percent": {"Ru 4d": 63, "La 5d": 19, "Si 3p": 7, "La 4f": 3, "N 2p": 2, "the rest": 6}, "states_at_the_fermi_level_per_eV_per_atom_of_its_element": {"La 5d": 0.25, "La 4f": 0.035, "Ru 4d": 0.41, "Si 3p": 0.049, "N 2p": 0.027}}, "structure": {"cell": {"a": 4.103, "c": 11.423}, "sites": [["La", "2a", 0, 0, 0], ["Ru", "4d", 0, 0.5, 0.25], ["Si", "4e", 0, 0, 0.3481], ["N", "2b", 0, 0, 0.5]], "relaxed_in": "r²SCAN", "starting_structure": "a calculated one, made by putting other elements into a structure from the Materials Project or the Crystallography Open Database and relaxing it with the learned potential PET-OMat"}, "ground_state": {"method": "r²SCAN", "program": "our DFT code", "energy_above_hull_meV_per_atom": 5, "magnetic_order": "none"}, "notes_on_the_results": {"notes": ["Within 1.5 eV of the Fermi level the density of states, per eV and atom and averaged over about 0.1 eV, is highest (1.22) at −1.40 eV. Within 1.5 eV of the Fermi level it is lowest (0.21) at +0.05 eV."]}, "run_times": {"this_property": ["Our DFT code, r²SCAN single point with density of states (6 atoms, 9×9×9 k-mesh, 17×17×17 k-mesh for the density of states): 9 s on 16 vCPUs (AMD EPYC)."]}}